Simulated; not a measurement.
{"formula": "Na2SrGeS4", "space_group": "R3c", "property": "relaxed structure and ground state", "method": {"name": "B3LYP", "program": "dft", "in_general": "The crystal is relaxed with density functional theory in a plane-wave PAW code, using B3LYP, a hybrid functional that was fitted to molecules, with a fifth of exact exchange, with spin. DFT starts from a learned potential's guess (PET-MAD or PET-OMat) where that lies near the starting structure, and from the starting structure too where the guess goes far. A few collinear magnetic orders are tried wherever a moment survives, and the relaxation keeps the starting symmetry unless such an order lowers it. All this is at 0 K, for perfectly ordered crystals, without zero-point energy, spin–orbit coupling, a Hubbard U or long-range dispersion forces. Here r²SCAN relaxes each crystal first and searches its magnetic orders. B3LYP then relaxes it again on a coarser k-mesh, and its energy is corrected to the usual mesh by the change that r²SCAN shows between the two. In HSE06, where we tested it, that leaves an error of about 2 meV per atom in an insulator, and up to 20 in a metal. Where both functionals give a crystal no moments and a gap of over 0.15 eV, and r²SCAN shows that the coarser mesh displaces its structure, that is corrected in the same way."}, "values": {"volume_Å3_per_atom": 24.68, "density_g_per_cm3": 2.81, "formation_energy_eV_per_atom": -1.366, "band_gap_eV": 3.97, "least_direct_gap_eV": 3.97, "magnetic_order": "none"}, "structure": {"cell": {"a": 24.099, "c": 7.065}, "sites": [["Na", "18b", 0.0075, 0.4646, 0], ["Na", "18b", 0.0688, 0.358, 0.8043], ["Sr", "18b", 0.1448, 0.0118, 0.2678], ["Ge", "18b", 0.0008, 0.192, 0.7709], ["S", "18b", 0.0018, 0.2522, 0.5259], ["S", "18b", 0.0095, 0.1084, 0.6741], ["S", "18b", 0.0734, 0.2546, 0.9839], ["S", "18b", 0.1845, 0.427, 0.602]], "relaxed_in": "B3LYP", "starting_structure": "a measured one from the Crystallography Open Database", "before_relaxation": {"space_group": "R3c", "cell": {"a": 23.543, "c": 6.946}, "sites": [["Na", "18b", 0.0043, 0.465, 0], ["Na", "18b", 0.0636, 0.3544, 0.8247], ["Sr", "18b", 0.1475, 0.0087, 0.2852], ["Ge", "18b", 0.0008, 0.1892, 0.7867], ["S", "18b", 0.0023, 0.2504, 0.5418], ["S", "18b", 0.0067, 0.1022, 0.6912], ["S", "18b", 0.0779, 0.2486, 0.9951], ["S", "18b", 0.1849, 0.4273, 0.6203]]}}, "measured": ["Measured at an unlisted temperature: a = 23.543 Å and c = 6.946 Å (Wu et al., Chemical Science, 2019; COD 1550650). The relaxed volume is 6.6% larger. In the measured cell, the relaxed fractional coordinates put every atom within 0.22 Å of its measured place. One Na atom's 2 nearest Na in the measured crystal lie at a mean of 3.26 Å, and in the relaxed one the same atoms lie at a mean of 3.45 Å. Either the calculation or the measurement may be at fault, since published coordinates are often much less sure than the cell."], "notes_on_the_results": {"notes": ["Relaxed Na₂SrGeS₄: space group R3c, 48 atoms in the primitive cell, 24.68 Å³ per atom, 2.81 g/cm³", "Neighbours: Na1 has 6 S at 2.85 to 3.13 Å [NaS₆ octahedron, angles 77 to 98°]. Na2 has 6 S at 2.82 to 3.41 Å. Sr has 7 S at 3.03 to 3.29 Å. Ge has 4 S (1 at 2.23, 2 at 2.24 and 1 at 2.25 Å) [GeS₄ tetrahedron, angles 103 to 115°]. S1 has 1 Ge at 2.25 Å, 5 Na (4 at 2.90 to 3.03 and 1 at 3.41 Å) and 1 Sr at 3.28 Å. S2 has 1 Ge at 2.24 Å and 3 Sr (1 at 3.03, 1 at 3.08 and 1 at 3.11 Å). S3 has 1 Ge at 2.23 Å, 4 Na at 2.85 to 3.15 Å and 1 Sr at 3.29 Å. S4 has 1 Ge at 2.24 Å, 3 Na (1 at 2.82, 1 at 2.85 and 1 at 3.13 Å) and 2 Sr at 3.16 and 3.17 Å. The shortest Na–Na distance is 3.45 Å, Na–Ge 3.49 Å, Na–Sr 3.74 Å and Sr–Ge 3.74 Å.", "DFT ends in this structure both from the starting structure and from a learned potential's guess. Those two relaxations were in r²SCAN, from whose result B3LYP went on.", "Formation energy: −1.366 eV per atom, from bcc Na (space group Im-3m), fcc Sr (space group Fm-3m), Ge (space group Fd-3m) and orthorhombic S₈ (space group Fddd).", "Magnetism: no moments.", "r²SCAN had relaxed the crystal to 23.42 Å³ per atom.", "Band gap (B3LYP): 3.97 eV, direct, at Γ. On this structure r²SCAN's gap is 3.03 eV, and direct."]}, "run_times": {"this_calculation": ["The learned potential PET-MAD, first guess at the structure, which DFT may not use (48 atoms): 16 s on 4 vCPUs (Intel Xeon).", "r²SCAN single point, 4 runs (48 atoms): from 26 s (8 k-points, spin-polarised) to 37 s (54 k-points) on 16 vCPUs (AMD EPYC), summing to 2.1 min.", "r²SCAN single point (48 atoms, 4 k-points): 31 s on 4 vCPUs (Intel Xeon).", "r²SCAN relaxation, 2 runs (48 atoms, 5 steps): 48 s (7 k-points) and 55 s (8 k-points) on 16 vCPUs (Intel Xeon).", "B3LYP relaxation (48 atoms, 4 k-points, 7 steps): 95 s on 32 vCPUs (AMD EPYC).", "r²SCAN single point with band energies, 2 runs (48 atoms, 8 k-points): 54 s (bands at 3 k-points) and 1.7 min (bands at 26 k-points) on 16 vCPUs (Intel Xeon).", "B3LYP single point with band energies (48 atoms, 5 k-points, bands at 2 k-points): 53 s on 32 vCPUs (AMD EPYC).", "Together these used 3.1 vCPU-hours."]}}